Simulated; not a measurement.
{"formula": "Mg2Pd5ZnSi2", "space_group": "P4/mbm", "property": "orbital make-up of the electronic states", "method": {"name": "r²SCAN, with Löwdin's projections of the states", "program": "our DFT code", "known_error": "In our tests on 61 crystals, our DFT code and VASP agreed within 0.05 eV on a centre and 1 point on a share nine times in ten, but another choice of orbitals often changes a share by 10 to 60% of itself, and typically moves a centre by 0.1 eV, or by 0.3 for an early metal's d and 0.7 for a metal's p."}, "notes": ["Our DFT code projects the states on free atoms' orbitals, made orthogonal by Löwdin's method, and our own script averages over energy, so counts and shares are approximate.", "A shell's centre is the mean energy of the middle 80% of its filled states, over all its element's atoms, and its marks are the means around their 10% and 90% points. Its count includes its share of the bonds, so a formally empty shell has one too.", "In our tests against measurement (in arXiv:1505.05245 and arXiv:2007.11150), r²SCAN put the d states of Zn and Cd 1.6 to 3.2 eV too high.", "Energies are from the Fermi level, and states are counted down to −12 eV, or −17 for Zn 3d and Si 3p. A shell may have gaps between its marks, so its centre is a mean and needn't be a level. Weight in a distant band can pull a mark far out, and the centre too.", "Densities of states are of both spins, and are converged to about 5%, except beside narrow peaks and in dips. Those at the Fermi level are averaged over about 0.1 eV, so beside a steep edge they take in its tail."], "caution": "Some of these results are doubtful; see the notes after them.", "structure": {"cell": {"a": 9.583, "c": 3.363}, "sites": [["Mg", "4g", 0.1701, 0.6701, 0], ["Pd", "2c", 0, 0.5, 0.5], ["Pd", "8j", 0.0736, 0.2023, 0.5], ["Zn", "2a", 0, 0, 0], ["Si", "4g", 0.3693, 0.8693, 0]], "relaxed_in": "r²SCAN", "starting_structure": "a calculated one from the Alexandria database"}, "values": {"filled_shells": {"Pd 4d": {"electrons_per_atom": 9.4, "centre_eV": -3.77, "lower_mark_eV": -5.8, "upper_mark_eV": -2.1}, "Zn 3d": {"electrons_per_atom": 10.0, "centre_eV": -7.43, "lower_mark_eV": -7.6, "upper_mark_eV": -6.8}, "Si 3p": {"electrons_per_atom": 3.1, "centre_eV": -4.46, "lower_mark_eV": -6.8, "upper_mark_eV": -0.7}}, "states_at_the_fermi_level_per_eV_per_atom": 0.4, "mean_states_per_eV_per_atom_in_ranges_from_the_fermi_level": {"−1.5 to 0 eV": 0.34, "−0.3 to 0 eV": 0.46, "0 to 0.3 eV": 0.32, "0 to 1.5 eV": 0.26}, "shares_at_the_fermi_level_percent": {"Pd 4d": 32, "Si 3p": 26, "the rest": 42}, "states_at_the_fermi_level_per_eV_per_atom_of_its_element": {"Pd 4d": 0.26, "Zn 3d": 0.012, "Si 3p": 0.53}}, "ground_state": {"method": "r²SCAN", "program": "our DFT code", "energy_above_hull_meV_per_atom": 70, "magnetic_order": "none"}, "notes_on_the_results": {"notes": ["Within 1.5 eV of the Fermi level the density of states, per eV and atom and averaged over about 0.1 eV, is highest (0.49) at −0.30 eV. Within 1.5 eV of the Fermi level it is lowest (0.18) at +1.35 eV.", "The rest of the states lies in shells that aren't named, such as most elements' outer s, or in no orbital, as between the atoms. At the Fermi level it is so large that the named shells are a poor description. Most metals' empty p shells aren't projected on, so their neighbours' counts and shares take in part of that weight."]}, "run_times": {"this_property": ["Our DFT code, r²SCAN single point with density of states (20 atoms, 176 k-points, 980-point k-mesh for the density of states): 67 s on 16 vCPUs (Intel Xeon)."]}}